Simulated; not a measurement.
{"material": "amorphous Ga₂O₃", "defect": "I in place of O", "method": "These results are calculated by density functional theory, in the hybrid HSE06 unless a key names another functional. The film is modelled by 6 periodic cells, with no surface, which were chosen from 8 for a low energy and a wide gap. First the learned potential PET-MAD-S 1.6 quenched them from the melt at about 50 K/ps, with springs to keep hot anions from pairing. r²SCAN then aged each by keeping whichever of over 100 local disturbances lowered it, and r²SCAN+rVV10 relaxed it to zero stress. Plain r²SCAN then relaxed its atoms once more. Each site is a random O atom of a cell. The film only relaxes about the defect, and isn't melted or annealed with it, so an impurity that was there during growth may be bonded otherwise. Our plane-wave PAW DFT code relaxed each charge at fixed volume and spin, first in r²SCAN (500 eV) from distorted starts and from the neighbouring charges' structures, and then in HSE06 (450 eV) from the best of those, at the k-point (¼, ¼, ¼), with Γ too for the band edges. Spin–orbit coupling and zero-point motion are left out. Charged cells have Kumagai and Oba's correction, and vertical levels that of Gake et al., both in our own code, with the film's dielectric constants from perturbation theory in r²SCAN, at Γ in one to three of its cells.", "known_error": "In our tests, mostly on vacancies, H and main-group guests in oxides and nitrides, a site's thermodynamic level in HSE06 moved by 0.05 eV in VASP at the same structures (root mean square), by 0.2 in a cell four times as large, and by 0.2 with 60% more starts, which moved a mean of six sites by 0.1. Most hardly moved, and a few by 1 eV or more. Those starts moved HSE06's vertical levels by 0.4 eV, and formation energies in both HSE06 and r²SCAN by 0.2, apart from two sites in Si₃N₄. Where we compared them, HSE06's gaps of such cells lay from about 1.5 eV under measured ones (SiO₂ and AlN) to about 1 over (Nb₂O₅), so whether a level near an edge is in a real film's gap isn't settled.", "check_against_measurements": "In HSE06, eleven vertical levels in amorphous oxides were 0.9 eV from measured absorption, photoemission and detrapping energies (root mean square), which misses our bar of 0.6, though an absorption also has the attraction that these leave out. The error in a change was 1.2 eV, against 2.1 for predicting none. HSE06's thermodynamic levels in two silicate glasses failed against redox potentials in melts: under 80% of pairs were in order, and changes were worse than predicting none. A melt compensates each charge and these cells don't, and the errors follow the defect's charge, by about 1 eV for each unit.", "warnings": [], "definitions": "A level is the Fermi level at which two relaxed charges are equal in energy, whatever barrier lies between them. A vertical level keeps the atoms of its first charge, and has no attraction between electron and hole. Each method's edges are its own highest filled and lowest empty levels of the same cell with nothing added. They can be tail states, and they and the film's own traps can lie on the miscoordinated atoms that a fast quench leaves. U is the level at which a charge gains an electron less that at which it loses one. It is given only at sites where every carrier is on or beside the defect, so its mean needn't be the difference of the mean levels. A carrier counts as spread if under about half of it lies in a sphere of 15 atoms' volume. So small a cell can't hold a shallow, hydrogen-like state. A state with no unpaired electron is spin-restricted. Each method has its own state of each charge, which is the lowest that it found, except that one with a spread carrier has to be 0.7 eV lower to count, and one with a carrier trapped elsewhere 0.5 eV. Charges that weren't tried can be lower, as the film itself can trap further carriers. A bond is any contact within 0.45 Å of the covalent radii's sum that no third atom bridges at over 80°. Formation energies have the Fermi level at the method's own valence edge, and exchange atoms with solid I₂ and O₂ molecules. They leave out what the glass itself gained, where undoing the defect shows a gain.", "charges_tried": ["+1", "0", "−1"], "sites": 6, "levels": [{"charges": "+1/0", "above_valence_edge_in_hse06_ev": {"mean": 4.19, "standard_deviation": 0.64, "sites": 2}, "below_conduction_edge_in_hse06_ev": {"mean": -0.41, "standard_deviation": 0.76, "sites": 2}, "above_valence_edge_by_site_in_hse06_ev": [3.74, null, null, null, null, 4.64], "above_valence_edge_in_r2scan_ev": {"mean": 3.18, "standard_deviation": 0.64, "sites": 2}, "notes_on_hse06": ["At 4 of the 6 sites there is no value, as a carrier is spread over the cell at charge 0.", "At 1 of the 6 sites it lies above the conduction edge, so charge 0 is at best metastable.", "At 1 of the 6 sites the spin changes on the atoms beside the I, and hardly on the I itself."]}, {"charges": "0/−1", "above_valence_edge_in_hse06_ev": {"mean": 2.9, "standard_deviation": 0.23, "sites": 2}, "below_conduction_edge_in_hse06_ev": {"mean": 0.88, "standard_deviation": 0.11, "sites": 2}, "above_valence_edge_by_site_in_hse06_ev": [3.06, null, null, null, null, 2.73], "above_valence_edge_where_all_carriers_are_on_or_beside_the_defect_in_hse06_ev": {"mean": 2.73, "sites": 1}, "above_valence_edge_in_r2scan_ev": {"mean": 2.03, "standard_deviation": 0.14, "sites": 2}, "notes_on_hse06": ["At 4 of the 6 sites there is no value, as a carrier is spread over the cell at charge 0.", "At 1 of the 6 sites a carrier lies mainly on the film's atoms beyond the defect's first neighbours at charge −1, in a trap that the film has anyway or that the defect made.", "At 1 of the 6 sites the spin changes on the atoms beside the I, and hardly on the I itself."]}, {"charges": "+1/−1", "above_valence_edge_in_hse06_ev": {"mean": 3.85, "standard_deviation": 0.26, "sites": 6}, "below_conduction_edge_in_hse06_ev": {"mean": -0.1, "standard_deviation": 0.31, "sites": 6}, "above_valence_edge_by_site_in_hse06_ev": [3.4, 3.95, 3.94, 3.99, 4.13, 3.69], "above_valence_edge_where_all_carriers_are_on_or_beside_the_defect_in_hse06_ev": {"mean": 3.87, "standard_deviation": 0.16, "sites": 3}, "above_valence_edge_in_r2scan_ev": {"mean": 2.94, "standard_deviation": 0.29, "sites": 6}, "notes_on_hse06": ["At 4 of the 6 sites it lies above the conduction edge, so charge −1 is at best metastable.", "At 3 of the 6 sites a carrier lies mainly on the film's atoms beyond the defect's first neighbours at charge −1, in a trap that the film has anyway or that the defect made."]}], "vertical_levels": [{"from_charge": "0", "to_charge": "+1", "above_valence_edge_in_hse06_ev": {"mean": 2.01, "standard_deviation": 0.09, "sites": 2}, "below_conduction_edge_in_hse06_ev": {"mean": 1.77, "standard_deviation": 0.03, "sites": 2}, "above_valence_edge_by_site_in_hse06_ev": [2.08, null, null, null, null, 1.95], "notes_on_hse06": ["At 4 of the 6 sites there is no value, as a carrier lay away from the defect, the orbital nearest the gap wasn't the defect's, the changed state wasn't found on it, or a calculation failed. The mean leaves such sites out."]}], "u_by_charge_in_hse06_ev": {"0": {"mean": -1.9, "sites": 1}}, "states_in_hse06": [{"charge": "+1", "sites_where_it_is_the_lowest_of_the_charges_tried_somewhere_in_the_gap": 6, "sites_by_unpaired_electrons": {"0": 6}, "bonds_of_the_added_I": {"Ga": {"mean_number": 3.3, "mean_length_angstrom": 2.76}}, "formation_energy_in_r2scan_ev": {"mean": 3.15, "standard_deviation": 0.85, "sites": 6}}, {"charge": "0", "sites_by_where_its_carriers_lie": {"some spread over the cell": 4, "on or beside the defect": 2}, "sites_where_it_is_the_lowest_of_the_charges_tried_somewhere_in_the_gap": 0, "sites_by_unpaired_electrons": {"1": 2}, "sites_by_element_with_most_spin": {"Ga": 2}, "spin_on_the_added_I_where_the_state_has_unpaired_electrons": {"mean": 0.14, "standard_deviation": 0.07, "sites": 2}, "bonds_of_the_added_I": {"Ga": {"mean_number": 2.0, "mean_length_angstrom": 2.85}}, "formation_energy_in_r2scan_ev": {"mean": 5.9, "standard_deviation": 0.8, "sites": 2}}, {"charge": "−1", "sites_by_where_its_carriers_lie": {"some trapped elsewhere in the film": 3, "on or beside the defect": 3}, "sites_where_it_is_the_lowest_of_the_charges_tried_somewhere_in_the_gap": 2, "sites_by_unpaired_electrons": {"0": 6}, "the_guests_spin_and_bonds_are_of": "the 3 of these sites with no carrier elsewhere", "bonds_of_the_added_I": {"Ga": {"mean_number": 3.0, "mean_length_angstrom": 2.8}}, "formation_energy_in_r2scan_ev": {"mean": 9.02, "standard_deviation": 1.16, "sites": 6}}], "film": {"cells": 6, "atoms_in_a_cell": {"Ga": 42, "O": 63}, "atoms_of_all_its_cells_by_number_of_bonds_in_r2scan": {"Ga": {"4": 111, "5": 120, "6": 21}, "O": {"2": 10, "3": 322, "4": 46}}, "density_in_r2scan_rvv10_g_per_cm3": 5.35, "static_dielectric_constant_in_r2scan": 11.3, "electronic_dielectric_constant_in_r2scan": 3.55, "gap_in_hse06_ev": 3.75, "gap_in_r2scan_ev": 2.55, "cells_found_to_trap_one_hole_stably_with_nothing_added_in_hse06": "6 of 6", "level_of_that_hole_above_valence_edge_in_hse06_ev": {"mean": 0.84, "standard_deviation": 0.19, "sites": 6}, "cells_found_to_trap_one_electron_stably_with_nothing_added_in_hse06": "0 of 6"}, "run_times": ["a batch of r²SCAN relaxations in our DFT code, 108 runs (105 atoms): 14 to 785 s each on 16 vCPUs (AMD EPYC, Intel Xeon).", "a batch of r²SCAN single points in our DFT code, 6 runs (105 atoms): 9 to 13 s each on 16 vCPUs (AMD EPYC).", "a batch of HSE06 relaxations in our DFT code, 33 runs (2 to 105 atoms): 22 to 1,112 s each on 16 vCPUs (AMD EPYC, Intel Xeon).", "a batch of HSE06 single points in our DFT code, 9 runs (105 atoms): 29 to 293 s each on 16 vCPUs (AMD EPYC)."]}